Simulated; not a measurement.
{"formula": "LiPr(CO3)2", "space_group": "C2/c", "property": "effective masses", "method": {"name": "r²SCAN without spin–orbit coupling or phonons, as the bare bands' conductivity masses, averaged over each edge's carriers at 300 K", "program": "Our DFT code and BoltzTraP2 26.3.1"}, "notes": ["A carrier's mass is the harmonic mean over directions.", "The distance to the next band is the least at one k-point, among the states within 0.1 eV of the edge.", "Real 4f levels, which are left out, can lie within the gap, and then take the place of a band edge.", "Coordinates of k are in the reciprocal axes of the conventional cell.", "The remaining notes are on the crystal's structure and ground state.", "Pr is calculated as trivalent, with its 4f electrons held in the core, so their moment and levels are left out. Its PAW file is pslibrary's, regenerated with an added f projector that was set by agreement with VASP.", "Pr's filled 4f level can really lie above the anions' bands, and narrow the gap greatly.", "The gap in r²SCAN is usually too narrow, unless a real 4f level lies inside it."], "caution": "Some of these results are doubtful; see the notes after them.", "structure": {"cell": {"a": 10.083, "b": 7.817, "c": 6.836, "beta": 124.75}, "sites": [["Li", "4e", 0, 0.2473, 0.25], ["Pr", "4e", 0, 0.8054, 0.25], ["C", "8f", 0.2316, 0.4439, 0.6287], ["O", "8f", 0.1204, 0.0839, 0.1934], ["O", "8f", 0.122, 0.3317, 0.5596], ["O", "8f", 0.203, 0.4123, 0.022]], "relaxed_in": "r²SCAN", "starting_structure": "a guess, made by putting other elements into another crystal's structure, and relaxing or resizing it with learned potentials"}, "values": {"electron_mass_mₑ": 1.8, "electron_masses_by_direction_mₑ": {"at 11° from the normal to the ab plane": 1.2, "along b": 1.9, "at 11° from a": 4.0}, "electron_density_of_states_mass_mₑ": 2.9, "effective_density_of_conduction_states_at_300_K_per_cm3": 1.2e+20, "conduction_bottom_at": "near k = (0.28, 0, −0.12)", "distance_to_the_next_conduction_band_eV": 0.17, "hole_mass_mₑ": 4.6, "hole_masses_by_direction_mₑ": {"along a": 2.2, "normal to the ab plane": 9.4, "along b": 11}, "hole_density_of_states_mass_mₑ": 6.3, "effective_density_of_valence_states_at_300_K_per_cm3": 4e+20, "valence_top_at": "zone-boundary point k = (1, 0, 0)", "distance_to_the_next_valence_band_eV": 0.01}, "ground_state": {"method": "r²SCAN", "program": "our DFT code", "energy_above_hull_meV_per_atom": 0, "magnetic_order_without_4f_moments": "none"}, "notes_on_the_results": {"on_the_method": {"known_error": "We have no test on bands as narrow as its holes', whose masses depend strongly on the functional, and whose real carriers often hop as small polarons."}}, "run_times": {"this_property": ["Our DFT code, r²SCAN single point with band energies, 5 runs (20 atoms, 48 k-points): from 10 s (bands at 303 k-points) to 14 s (bands at 264 k-points) on 16 vCPUs (Intel Xeon), summing to 61 s.", "Our DFT code, r²SCAN single point with band energies (20 atoms, 48 k-points, bands at 2 k-points): 12 s on 4 vCPUs (Intel Xeon).", "BoltzTraP2, band interpolation and Boltzmann transport (20 atoms, 6 bands, 597 irreducible k-points): 8 s on 4 vCPUs (AMD EPYC).", "Together these used 18 vCPU-minutes."]}}